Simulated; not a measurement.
{"formula": "AgGaTe2", "space_group": "I-42d", "property": "surface energy and band edges", "of": {"face": "(1 1 0)", "termination": "Te, with AgGa at 0.08 Å beneath it as cut"}, "method": {"name": "r²SCAN+rVV10 on a slab, with HSE06 for the band edges that are marked so", "program": "dft", "known_error": "In our tests on ten faces, ionisation energies were on average 0.4 eV off in HSE06 and 0.8 in r²SCAN, and up to 1.1 and 1.7 too low (MgO), and seven faces' affinities 0.3 and 0.4 eV off on average, and up to 0.9 and 1.2; the surface energy is untested."}, "notes": ["The cut breaks 3.7 Ag–Te (2.77 Å) and 3.7 Ga–Te (2.63 Å) bonds per nm², for the two new faces together.", "The slab is bare and stoichiometric. A learned potential (PET-OMat) chose its cut and starting positions, from which r²SCAN+rVV10 relaxed it, with its middle held. A reconstruction may have been missed.", "The remaining notes are on the crystal's structure and ground state.", "r²SCAN+rVV10 puts Cu's and Ag's filled d levels too high, so such a compound's gap is typically 0.6 to 1.1 eV too narrow, and can close.", "With spin–orbit coupling a gap in r²SCAN+rVV10 is usually too narrow, so it needn't be nearer the real one than the gap without."], "caution": "The crystal's structure or ground state is in some doubt; see the notes after the results.", "structure": {"cell": {"a": 6.327, "c": 12.05}, "sites": [["Ag", "4a", 0, 0, 0], ["Ga", "4b", 0, 0, 0.5], ["Te", "8d", 0.2684, 0.25, 0.125]], "relaxed_in": "r²SCAN+rVV10", "starting_structure": "a measured one from the Crystallography Open Database", "slab": {"atoms": 40, "thickness_A": 22.4, "surface_cell": {"a": 7.5, "b": 7.5, "gamma": 106.8}}}, "values": {"surface_energy_J_per_m2": 0.4, "ionisation_energy_eV": 5.12, "electron_affinity_eV": 4.35, "ionisation_energy_hse06_eV": 5.39, "electron_affinity_hse06_eV": 4.14, "gap_at_face_eV": 0.78, "tensile_surface_stress_averaged_over_directions_N_per_m": 0.7, "outer_atoms_move_out_from_slab_middle_A": {"Te": 0.48}}, "ground_state": {"method": "r²SCAN+rVV10", "program": "dft", "energy_above_hull_meV_per_atom": 0, "magnetic_order": "none"}, "notes_on_the_results": {"notes": ["The values leave out spin–orbit coupling, which takes the crystal's gap from 0.78 to 0.60 eV, and can move both band edges.", "The remaining notes are on the crystal's structure and ground state.", "Learned potentials relaxed some other structures of this formula and put them higher, and DFT didn't calculate them, so one may still be lower."]}, "run_times": {"this_property": ["The learned potential PET-OMat, first guess at the structure, which DFT may not use (8 atoms): 10 s on 4 vCPUs (AMD EPYC).", "The learned potential PET-OMat, screening and relaxations of candidate slabs, 3 runs (at most 128 atoms): from 48 s (1 face) to 4.2 min (13 faces) on 16 vCPUs (AMD EPYC), summing to 6.5 min.", "r²SCAN+rVV10 relaxation in a fixed cell, 6 runs (cell with vacuum): from 99 s (24 atoms, 9 k-points, 5 steps) to 28 min (48 atoms, 8 k-points, 7 steps) on 16 vCPUs, summing to 62 min.", "r²SCAN+rVV10 single point, 14 runs: from 31 s (24 atoms, 9 k-points, cell with vacuum) to 14 min (32 atoms, 81 k-points, cell with vacuum) on 16 vCPUs, summing to 37 min.", "r²SCAN+rVV10 single point, 3 runs (8 atoms): from 18 s (128 k-points) to 28 s (120 k-points) on 4 vCPUs (AMD EPYC), summing to 70 s.", "r²SCAN+rVV10 single point with band energies, 3 runs (cell with vacuum): from 2.3 min (32 atoms, 20 k-points, bands at 20 k-points) to 22 min (64 atoms, 15 k-points, bands at 17 k-points) on 16 vCPUs, summing to 32 min.", "r²SCAN+rVV10 single point with band energies (8 atoms, 75 k-points, bands at 1 k-point): 14 s on 4 vCPUs (AMD EPYC).", "HSE06 single point with band energies (8 atoms, 75 k-points, bands at 1 k-point): 34 s on 16 vCPUs (AMD EPYC).", "HSE06 single point, 3 runs: from 34 s (8 atoms, 75 k-points) to 20 min (24 atoms, 9 k-points, cell with vacuum) on 16 vCPUs, summing to 36 min.", "HSE06 single point (48 atoms, 6 k-points, cell with vacuum): 35 min on 32 vCPUs (AMD EPYC).", "Together these used 65 vCPU-hours.", "These runs were for 4 cuts of its faces together."]}}